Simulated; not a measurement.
{"formula": "BaCaAg2As2", "space_group": "P-3m1", "property": "electronic permittivity and Born charges", "method": {"name": "HSE06 perturbation theory, with the ions held, on the structure from r²SCAN+rVV10", "program": "dft", "known_error": "In our tests of HSE06 on 19 crystals without moments, the electronic permittivity was typically 2% from the measured one, and at worst 35% too low."}, "notes": ["The indices and the reflectance, at normal incidence, hold well below the gap and above the vibrations, and the polarisability is by Clausius and Mossotti's relation. A single permittivity is a mean over directions, and the single index and the reflectance follow from the mean electronic permittivity. The principal indices are listed lowest first, and the birefringence is their spread.", "Tensors have x along a and y in the plane of a and b, and a Born tensor is that of the atom at its site's listed position, with a row for each direction of the field.", "The structure's stability wasn't tested in HSE06."], "caution": "Some of these results are doubtful; see the notes after them.", "structure": {"cell": {"a": 4.533, "c": 8.227}, "sites": [["Ba", "1a", 0, 0, 0], ["Ca", "1b", 0, 0, 0.5], ["Ag", "2d", "1/3", "2/3", 0.2897], ["As", "2d", "1/3", "2/3", 0.7307]], "relaxed_in": "r²SCAN+rVV10", "starting_structure": "a calculated one from the Alexandria database"}, "values": {"electronic_permittivity": 12.0, "refractive_index": 3.47, "principal_refractive_indices": [3.114, 3.628, 3.628], "birefringence": 0.515, "reflectance_below_the_gap": 0.305, "electronic_polarisability_Å3_per_formula_unit": 27.5, "electronic_permittivity_tensor": [[13.2, 0, 0], [0, 13.2, 0], [0, 0, 9.7]], "born_charges_e": [{"site": "Ba", "mean": 2.82, "tensor": [[2.41, 0, 0], [0, 2.41, 0], [0, 0, 3.64]]}, {"site": "Ca", "mean": 2.34, "tensor": [[2.43, 0, 0], [0, 2.43, 0], [0, 0, 2.16]]}, {"site": "Ag", "mean": 0.79, "tensor": [[1.02, 0, 0], [0, 1.02, 0], [0, 0, 0.32]]}, {"site": "As", "mean": -3.37, "tensor": [[-3.44, 0, 0], [0, -3.44, 0], [0, 0, -3.22]]}]}, "ground_state": {"method": "r²SCAN+rVV10", "program": "dft", "energy_above_hull_meV_per_atom": 18, "magnetic_order": "none"}, "notes_on_the_results": {"notes": ["The field's first k-mesh was too coarse, so HSE06's response is from a finer one.", "Where the gap without exact exchange is narrow or closed, as it is here, HSE06's electronic permittivity can be far off.", "The remaining notes are on the crystal's structure and ground state.", "In r²SCAN+rVV10, a gap as narrow as this crystal's is often half the real one, or less."]}, "run_times": {"this_property": ["HSE06 single point (6 atoms, 75 k-points): 11 s on 16 vCPUs (AMD EPYC).", "HSE06 DFPT permittivity and Born charges with their ground state, 2 runs (6 atoms): 8.0 min (75 k-points, 400-point k-mesh for the field's response in a reduced basis, 18-point k-mesh for the exact exchange in that response) and 18 min (243 k-points, 864-point non-uniform k-mesh for the field's response in a reduced basis, 3×3×3 k-mesh for the exact exchange in that response) on 32 vCPUs.", "Together these used 14 vCPU-hours."]}}